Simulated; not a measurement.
{"formula": "ScZr4Zn5", "space_group": "P4/mmm", "property": "plasma frequency and Fermi velocity", "method": {"name": "r²SCAN", "program": "The DFT code and BoltzTraP2 26.3.1", "known_error": "In our tests on 28 metals, its plasma frequencies missed the measured ones by 13% in the median and were mostly too high, most of all in the magnets Fe and FeSn, at 1.7 and 2.6 times the measured."}, "notes": ["BoltzTraP2 interpolated the bands from 759 irreducible k-points. The sums over the Fermi surface are at 300 K, without spin–orbit coupling. The plasma frequency is Drude's, unscreened. All electrons are taken to have one mean free path λ, which isn't calculated. Correlations that make electrons heavier are left out."], "values": {"plasma_frequency_eV": 2.38, "rms_fermi_velocity_1e5_m_per_s": 2.69, "resistivity_times_mean_free_path_1e-16_ohm_m2": 27.2, "lowest_plasma_frequency_eV": 2.04, "highest_plasma_frequency_eV": 2.53, "resistivity_times_mean_free_path_along_best_axis_1e-16_ohm_m2": 24.6, "resistivity_times_mean_free_path_along_worst_axis_1e-16_ohm_m2": 34.8}, "structure": {"cell": {"a": 3.315, "c": 16.698}, "sites": [["Sc", "1a", 0, 0, 0], ["Zr", "2g", 0, 0, 0.2], ["Zr", "2g", 0, 0, 0.4001], ["Zn", "1d", 0.5, 0.5, 0.5], ["Zn", "2h", 0.5, 0.5, 0.0979], ["Zn", "2h", 0.5, 0.5, 0.3003]], "relaxed_in": "r²SCAN", "starting_structure": "a calculated one from the Alexandria database"}, "ground_state": {"method": "r²SCAN", "program": "dft", "energy_above_hull_meV_per_atom": 5, "magnetic_order": "none"}, "notes_on_the_results": {"notes": ["The plasma frequency is 2.53 eV in the ab plane and 2.04 along c, with a root mean square of 2.38. On their own k-mesh, these sums have 0.55 states per eV and atom at the Fermi level.", "The resistivity times λ is 24.6 × 10⁻¹⁶ Ω m² in the ab plane and 34.8 along c, with a harmonic mean of 27.2."]}, "run_times": {"this_property": ["r²SCAN single point with band energies (10 atoms, 288 k-points, bands at 56 k-points): 16 s on 4 vCPUs (AMD EPYC).", "r²SCAN single point with band energies, 6 runs (10 atoms, 288 k-points): from 9 s (bands at 128 k-points) to 21 s (bands at 320 k-points) on 16 vCPUs (AMD EPYC), summing to 98 s.", "BoltzTraP2, band interpolation and Boltzmann transport, 4 runs (10 atoms): from 3 s (8 bands, 56 irreducible k-points) to 7 s (9 bands, 759 irreducible k-points) on 4 vCPUs (AMD EPYC), summing to 16 s.", "Together these used 28 vCPU-minutes."]}}